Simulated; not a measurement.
{"fragment": "Ta(CH3OH)(CH3O)3N", "formula": "TaC4H13NO4", "face": "ε-TaN(10-11)", "about": "Part of a network of reactions for the thermal atomic layer deposition of TaN on itself. The slab was cut from the crystal at rev-vdW-DF2's lattice (a = 5.210, c = 2.913 Å), and is 9.2 Å thick, with its lowest 58% of atoms held and N outermost. In rev-vdW-DF2 it had the lowest surface energy of 12 endings with the film's own formula, of 4 low-index faces that aren't polar, each in its smallest cell. In rev-vdW-DF2's tests of this slab with Cl, CO and an adatom, a finer k-mesh than the energies' moved an energy of adsorption by up to 0.02 eV (0.7%), a wider cell (where the site was the same) by 0.006 eV (0.3%), and more held layers by 0.03 eV (1.1%), where the percentages are of those energies' mean size. Vibrations are taken on a rigid slab, so by the reduced mass the stretch of a bond to one of its N, other than H's, can be a quarter or more too low. The film is taken to be this form of the crystal, though it may grow in another, or be amorphous.", "method": "Plane-wave PAW DFT. rev-vdW-DF2 made the structures and vibrations, from starts that learned potentials proposed, and r²SCAN+rVV10, optB88-vdW and RPBE are single points on those structures. optB88-vdW is close kin to rev-vdW-DF2, so their agreement shows little, and RPBE has no dispersion, so it binds large fragments too weakly. A star marks what is adsorbed. Each fragment is alone in its cell on a clean face, where a film that grows is crowded and rough. Energies are electronic, with no zero-point energy unless they say so. The slab is Ta84N84, with its lowest 98 atoms held, in a cell of 1.96 nm² by 27.5 Å, with a dipole correction. Its k-mesh is 2×2 shifted for structures and 2×2 shifted for energies, which are extrapolated from a Gaussian smearing of 0.2 eV. Each energy had a search for lower electronic states. rev-vdW-DF2's also tested for a magnet, and the other methods have spin only where it found one. Free molecules and solids were relaxed in rev-vdW-DF2 too, in cells and meshes of their own, and each method has one cutoff for them and the slab. Atoms count as bonded within 1.22 times the sum of their covalent radii plus 0.1 Å, and hollows of different stacking aren't told apart. Wavenumbers are with the slab held still, so by the reduced mass the stretch of a bond to one of its atoms is too low, by up to about half where that atom is much the lighter.", "search": "The learned potential PET-MAD relaxed 112 starts, which were made by docking it at random sites. It then tried 96 changes to the lowest. Another learned potential relaxed 144 more starts. DFT relaxed 4 of the proposed structures.", "known_errors": ["Against 9 binding energies of H, O and small molecules on Ru, Rh and Ir, derived from measurements, the mean absolute error was 0.33 eV (29% of the mean size) in rev-vdW-DF2, 0.49 (43%) in r²SCAN+rVV10, 0.33 (29%) in optB88-vdW and 0.29 (25%) in RPBE. In rev-vdW-DF2, all of them were too strong. RPBE's error is mostly that of NH₃ and two alkanes, which it binds too weakly or not at all. In rev-vdW-DF2, 7 differences between them of over 0.2 eV (0.61 on average) were 25% off, and 100% had the right sign. So rev-vdW-DF2 missed our pass mark (0.2 eV and 25%, with differences under 50% off and 85% right in sign). Trends between faces are barely tested. No measured case had a halogen, a precursor or a large ligand, or was on Mo or a compound.", "In all 26 whole reactions that were checked against tabulated enthalpies (of metal halides, carbonyls and RuO₄), all four methods put the way from the gaseous precursor to the film too far uphill, by a mean 1.6 to 1.9 eV a molecule (47% to 57% of the mean size). Their spread doesn't show this error, and how it's shared among the steps is unknown.", "A random 75 early fragments were searched again, about three times as hard and from another seed. In rev-vdW-DF2 that found a state over 0.1 eV lower (3% of a mean formation energy) in 6 of them, by at most 0.8 eV. The larger ones among them had had about 50 to 65 starts on PET-MAD, where later ones have 112."], "first_starts_that_became_something_else_on_PET-MAD": {"Ta(CH3OH)(CH3O)2N* + CH3O*": 20, "Ta(CH3O)3N* + CH3OH*": 18, "Ta(CH3O)2N* + CH3OH* + CH3O*": 5, "Ta(CH3O)3(NH)* + CH3O*": 5, "others": 10}, "formation_energy_eV": {"reaction": "Ta(solid) + 4 CH4(g) + 4 H2O(g) + NH3(g) → Ta(CH3OH)(CH3O)3N* + 7 H2(g)", "rev-vdW-DF2": -2.97, "r²SCAN+rVV10": -3.15, "optB88-vdW": -3.59, "RPBE": 0.44, "range": "4.03 eV, 159% of their mean size (0.62 eV without RPBE)", "signs": "differ, but only by RPBE's"}, "in_rev-vdW-DF2": {"bonded": "Ta to 1 N and 3 Ta; O to 1 Ta (×2); N to 2 Ta", "bonds_to_the_slab_Å": {"Ta1–N(s)": [2.09], "Ta1–Ta(s)": [2.94, 3.0, 3.55], "O12–Ta(s)": [2.11], "O17–Ta(s)": [2.07], "N23–Ta(s)": [2.02, 2.18]}, "own_bonds_Å": {"Ta1–O6": 2.21, "C2–O6": 1.45, "Ta1–O12": 2.21, "C8–O12": 1.44, "Ta1–O17": 2.16, "C13–O17": 1.44, "Ta1–O22": 1.94, "C18–O22": 1.41, "Ta1–N23": 1.9}, "bader_charge_e": -0.88, "bader_charges_e": {"Ta1": 2.47, "C2": 0.43, "O6": -1.11, "C8": 0.46, "O12": -1.16, "C13": 0.47, "O17": -1.17, "C18": 0.54, "O22": -1.14, "N23": -1.47}, "work_function_eV": {"clean": 4.27, "with_it": 3.63}, "d_band_centre_of_the_bonded_atoms_when_clean_eV": 0.9, "largest_move_of_a_slab_atom_Å": 0.21, "wavenumbers_cm-1": "60 61 65 80 93 101 106 117 127 130 150 152 161 183 185 195 224 234 256 276 297 325 348 363 397 414 436 462 488 655 827 966 973 1005 1068 1096 1125 1128 1131 1138 1140 1147 1148 1305 1400 1409 1411 1421 1426 1427 1431 1438 1439 1441 1446 1450 2892 2922 2927 2934 2944 2953 2999 3002 3015 3021 3024 3045 3072", "poses_and_their_eV_above_it_on_the_structures_mesh": [["Ta to 1 N and 3 Ta; O to 1 Ta (×2); N to 2 Ta", 0.0], ["Ta to 1 N and 2 Ta; O to 1 Ta; H to 1 Ta; N to 2 Ta", 0.12], ["Ta to 1 N and 2 Ta; O to 1 Ta; H to 1 Ta; N to 2 Ta", 0.19]], "structure_Å": "Ta1 0.00 0.00 1.55; C2 1.00 2.78 2.80; H3 1.88 3.38 3.07; H4 0.38 3.31 2.06; H5 0.41 2.55 3.69; O6 1.45 1.51 2.24; H7 2.10 1.67 1.49; C8 -2.80 -1.09 2.44; H9 -2.35 -1.57 3.33; H10 -3.72 -1.61 2.15; H11 -3.03 -0.04 2.69; O12 -1.87 -1.15 1.34; C13 0.22 -3.12 2.32; H14 0.97 -3.93 2.32; H15 0.04 -2.77 3.35; H16 -0.71 -3.50 1.88; O17 0.74 -2.03 1.55; C18 0.30 -0.03 4.70; H19 0.38 -1.05 5.11; H20 -0.27 0.58 5.42; H21 1.32 0.39 4.61; O22 -0.37 -0.05 3.46; N23 -1.01 1.30 0.59; Ta(s) 0.12 0.91 -1.24; Ta(s) -2.28 -1.54 -0.69; Ta(s) 1.05 -1.92 -0.50; N(s) 1.54 0.03 0.14; Ta(s) -2.59 1.92 -0.49"}, "run_times": ["a search for a fragment's poses with the learned potential PET-MAD (191 atoms): 2,512 s on 16 vCPUs (AMD EPYC).", "relaxations with a learned potential, and not DFT (191 atoms): 54 s on one shared H100.", "rev-vdW-DF2 relaxation of a slab, 5 runs (168 to 191 atoms): 202 to 3,777 s each on 16 vCPUs (AMD EPYC, Intel Xeon).", "a run of the DFT code that needed more memory, 2 runs (168 to 191 atoms): 312 to 402 s each on 16 vCPUs (AMD EPYC).", "rev-vdW-DF2 single point on a slab, with a search for lower electronic states, 2 runs (168 to 191 atoms): 852 to 890 s each on 32 vCPUs (AMD EPYC).", "r²SCAN+rVV10 single point on a slab, with a search for lower electronic states, 2 runs (168 to 191 atoms): 643 to 1,000 s each on 16 vCPUs (AMD EPYC, Intel Xeon).", "optB88-vdW single point on a slab, with a search for lower electronic states, 2 runs (168 to 191 atoms): 347 to 496 s each on 16 vCPUs (AMD EPYC, Intel Xeon).", "RPBE single point on a slab, with a search for lower electronic states, 2 runs (168 to 191 atoms): 191 to 431 s each on 16 vCPUs (AMD EPYC, Intel Xeon).", "rev-vdW-DF2 single point on a slab, with a search for lower electronic states (168 atoms): 192 s on 16 vCPUs (AMD EPYC).", "rev-vdW-DF2 force constants of an adsorbate by finite differences in the DFT code, 4 runs (191 atoms): 3,703 to 5,366 s each on 16 vCPUs (AMD EPYC, Intel Xeon)."]}